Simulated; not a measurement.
{"formula": "RbNaNiP2", "space_group": "Cmcm", "property": "band gap", "method": {"name": "HSE06, without phonons or spin–orbit coupling, but for the values that name the coupling", "program": "dft", "known_error": "In our tests on eight compounds of Cr, Fe, Co or Ni without moments, HSE06's gap was always wider than the measured one, by 0.5 to 2.3 eV, about as much as it lay above plain r²SCAN's."}, "notes": ["Coordinates of k are in the reciprocal axes of the conventional cell."], "values": {"band_gap_eV": 1.76, "gap_type": "indirect", "valence_top_at": "zone-boundary point k = (0, 1, 0)", "conduction_bottom_at": "Γ", "least_direct_gap_eV": 1.9, "least_direct_gap_at": "Γ", "band_gap_with_spin_orbit_eV": 1.76}, "structure": {"cell": {"a": 6.559, "b": 12.188, "c": 5.545}, "sites": [["Rb", "4c", 0, 0.396, 0.25], ["Na", "4c", 0, 0.7908, 0.25], ["Ni", "4a", 0, 0, 0], ["P", "8g", 0.1658, 0.1124, 0.25]], "relaxed_in": "r²SCAN", "starting_structure": "a calculated one, made by putting other elements into a structure from the Materials Project or the Crystallography Open Database and relaxing it with the learned potential PET-OMat"}, "ground_state": {"method": "r²SCAN", "program": "dft", "energy_above_hull_meV_per_atom": 0, "band_gap_eV": 0.79, "magnetic_order": "none"}, "notes_on_the_results": {"notes": ["Spin–orbit coupling doesn't change the gap in r²SCAN on this structure, and so is taken not to change HSE06's."]}, "run_times": {"this_property": ["HSE06 single point with band energies (10 atoms, 80 k-points, bands at 5 k-points): 35 s on 16 vCPUs (Intel Xeon).", "r²SCAN+SOC single point with band energies (10 atoms, 80 k-points, with a search for the band edges over many further k-points): 6 s on 16 vCPUs (AMD EPYC).", "Together these used 11 vCPU-minutes.", "Of these, the runs added for a study of the band edges with spin–orbit coupling (methods run: r²SCAN+SOC) used 96 vCPU-seconds.", "A calculation may also rest on runs that weren't added for it."]}}